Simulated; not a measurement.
{"guest": "Cu", "face": "RhAl(110)", "about": "Cu in place of Al, from the face inwards. That bears on whether it gathers at the face of a growing film of RhAl, or is buried in it. The face was cut from the crystal with a = 2.99 Å, with Al and Rh outermost.", "method": "Plane-wave PAW DFT in VASP 6.6.1, with its usual datasets at 450 eV. rev-vdW-DF2 made the structures, from the proposals of the learned potential PET-MAD. RPBE, BEEF-vdW and r²SCAN+rVV10 are single points on those, with all lengths scaled to each one's own lattice. The face is an ideal one, in a small cell with no other defect, and energies are electronic unless they say otherwise. The slab is Al36Rh36, 10.7 Å thick with its lowest 24 atoms held, in a cell of 0.76 nm² by 24.1 Å. Its k-mesh is 3×3 for structures and 4×4 shifted for energies, which are extrapolated from a Gaussian smearing of 0.2 eV, and have a dipole correction. The slab's runs have no spin, and each state was tested for a magnet from one start in rev-vdW-DF2. Against rev-vdW-DF2's, lengths are +1.1% in RPBE, +0.7% in BEEF-vdW, -0.5% in r²SCAN+rVV10. The guest is counted from solid Cu, and the atom that it replaces from solid Al, which needn't be in equilibrium with this compound.", "search": "One Al atom was replaced in each of 3 of its planes. At each site, PET-MAD relaxed 32 starts up to 1.5 Å off the site, and DFT the lowest one or two that stayed within 2.4 Å of it and left the other atoms on theirs. Any structure in which whole planes of the film had slid was set aside, even if lower, since these values are for the unfaulted film. The guest may be lower between the atoms, on top of the face, or where a neighbour has filled the site, none of which is sought here, and nor is any barrier.", "known_errors": ["Our check against measurements, mostly quoted ones, had only lone atoms in pure metals, with no halogen and only two on a lattice site. It added the interstitials' zero-point energies. For the deepest H's energy against the enthalpy of solution in the bulk, in 14 cases (H), rev-vdW-DF2 was off by a mean 0.11 eV (24% of their mean size), and by 21% in the changes between them, which met our mark. The first figure is 42% in RPBE, 52% in BEEF-vdW and 23% in r²SCAN+rVV10. For the face's state against the deepest, beside the enthalpy of segregation, in 15 cases (C, S, Si and H), rev-vdW-DF2 was off by a mean 0.29 eV (23% of their mean size), and by 56% in the changes between them, which missed our mark. The first figure is 25% in RPBE, 25% in BEEF-vdW and 30% in r²SCAN+rVV10. Those on a lattice site were off by 0.70 eV (50%) and 0.75 eV (79%), against measurements that we had marked beforehand as weak.", "In random samples, the differences between a case's states and tops moved by a mean 0.01 eV (1% of their mean size) and at most 0.10 eV, in 174 cases, with two more k-points each way in rev-vdW-DF2. Lone atoms' formation energies then moved by a mean 0.01 eV (1% of their mean size) and at most 0.14 eV, in 171 cases. The Bader charges' grid wasn't tested.", "Our DFT code, a second code with its own datasets, differed on the energies between states and tops by a mean 0.02 eV (1% of their mean size) and at most 0.14 eV, in 122 cases, and in r²SCAN+rVV10 by a mean 0.02 eV (1% of their mean size) and at most 0.15 eV, in 122 cases. It didn't repeat the formation energies.", "On lattice sites, a larger slab moved those differences in rev-vdW-DF2 by a mean 0.11 eV (13% of their mean size) and at most 0.53 eV, in 18 cases, and the formation energies by a mean 0.09 eV (5% of their mean size) and at most 0.59 eV, in 20 cases.", "Between the atoms, a larger slab moved those differences in rev-vdW-DF2 by a mean 0.08 eV (4% of their mean size) and at most 0.37 eV, in 9 cases, and the formation energies by a mean 0.05 eV (4% of their mean size) and at most 0.20 eV, in 9 cases.", "With three times the starts, on the same potential, 1 of 119 states and 1 of 15 tops were new or over 0.05 eV lower."], "sites": [{"site_under_the_outermost_atoms_Å": 0.0, "the_guest_lies": "in the site", "formation_energy_eV": {"rev-vdW-DF2": 1.92, "RPBE": 1.72, "BEEF-vdW": 1.69, "r²SCAN+rVV10": 2.06, "range": "0.37 eV, 20% of their mean size", "signs": "agree"}, "energy_over_that_at_4.3_Å_eV": {"rev-vdW-DF2": 0.08, "RPBE": -0.05, "BEEF-vdW": -0.06, "r²SCAN+rVV10": 0.09, "range": "0.15 eV, of values near zero", "signs": "differ"}, "in_rev-vdW-DF2": {"move_off_the_site_Å": 0.01, "height_over_the_clean_face's_outermost_atoms_Å": -0.01, "nearest_neighbours_Å": {"Rh": [2.63, 2.63, 2.64, 2.64, 2.7, 2.7], "Al": [2.91, 2.91, 3.03, 3.03]}, "bader_charge_e": 0.05, "largest_move_of_a_film_atom_Å": 0.08, "it_and_its_neighbours_Å": "Cu 0.00 0.00 -0.01; Rh -2.54 0.69 -0.21; Rh 2.54 -0.69 -0.21; Rh -1.55 -2.13 -0.21; Rh 1.55 2.13 -0.21; Rh 0.49 -1.40 -2.25; Rh -0.50 1.40 -2.26; Al -0.97 2.74 -0.03; Al 0.97 -2.74 -0.03; Al 1.98 0.70 -2.18; Al -1.98 -0.70 -2.18"}}, {"site_under_the_outermost_atoms_Å": 2.2, "the_guest_lies": "in the site", "formation_energy_eV": {"rev-vdW-DF2": 2.04, "RPBE": 1.96, "BEEF-vdW": 1.94, "r²SCAN+rVV10": 2.17, "range": "0.23 eV, 11% of their mean size", "signs": "agree"}, "energy_over_that_at_4.3_Å_eV": {"rev-vdW-DF2": 0.2, "RPBE": 0.19, "BEEF-vdW": 0.2, "r²SCAN+rVV10": 0.21, "range": "0.02 eV, 10% of their mean size", "signs": "agree"}, "in_rev-vdW-DF2": {"move_off_the_site_Å": 0.05, "height_over_the_clean_face's_outermost_atoms_Å": -2.23, "nearest_neighbours_Å": {"Rh": [2.54, 2.54, 2.61, 2.61, 2.61, 2.61, 2.61, 2.61], "Al": [2.93, 2.93, 2.96, 2.96, 3.0, 3.0]}, "bader_charge_e": 0.12, "largest_move_of_a_film_atom_Å": 0.09, "it_and_its_neighbours_Å": "Cu 0.00 0.00 -2.23; Rh 0.50 -1.43 -0.19; Rh -0.50 1.43 -0.19; Rh -2.51 0.72 -2.25; Rh 2.51 -0.72 -2.25; Rh 1.50 2.13 -2.25; Rh -1.50 -2.13 -2.25; Rh -0.50 1.43 -4.36; Rh 0.50 -1.43 -4.36; Al 1.97 0.69 -4.29; Al -1.97 -0.69 -4.29; Al 0.99 -2.79 -2.20; Al -0.99 2.79 -2.20; Al -1.97 -0.70 -0.08; Al 1.97 0.70 -0.08"}}, {"site_under_the_outermost_atoms_Å": 4.3, "the_guest_lies": "in the site", "formation_energy_eV": {"rev-vdW-DF2": 1.84, "RPBE": 1.77, "BEEF-vdW": 1.74, "r²SCAN+rVV10": 1.96, "range": "0.22 eV, 12% of their mean size", "signs": "agree"}, "in_rev-vdW-DF2": {"move_off_the_site_Å": 0.02, "height_over_the_clean_face's_outermost_atoms_Å": -4.33, "nearest_neighbours_Å": {"Rh": [2.59, 2.59, 2.61, 2.61, 2.62, 2.62, 2.62, 2.62], "Al": [2.94, 2.94, 2.95, 2.95, 2.97, 2.97]}, "bader_charge_e": 0.1, "largest_move_of_a_film_atom_Å": 0.05, "it_and_its_neighbours_Å": "Cu 0.00 0.00 -4.33; Rh -0.50 1.42 -2.24; Rh 0.50 -1.42 -2.24; Rh 0.50 -1.42 -6.46; Rh -0.50 1.42 -6.46; Rh -2.52 0.71 -4.33; Rh 2.52 -0.71 -4.33; Rh 1.52 2.14 -4.33; Rh -1.52 -2.14 -4.33; Al 1.97 0.69 -6.41; Al -1.97 -0.69 -6.41; Al -0.98 2.78 -4.32; Al 0.98 -2.78 -4.32; Al -1.97 -0.69 -2.22; Al 1.97 0.69 -2.22"}}], "doubts": ["Some of these results are doubtful; see the notes after them."], "notes_on_the_results": {"doubts": ["The state at 2.2 Å may be a magnet, as its test with spin gave no usable energy."]}, "run_times": ["rev-vdW-DF2 single points on a crystal at several volumes in VASP, 3 runs (1 to 2 atoms): 364 to 419 s each on 16 vCPUs (AMD EPYC).", "RPBE single points on a crystal at several volumes in VASP, 3 runs (1 to 2 atoms): 19 to 27 s each on 16 vCPUs (AMD EPYC).", "BEEF-vdW single points on a crystal at several volumes in VASP, 3 runs (1 to 2 atoms): 333 to 402 s each on 16 vCPUs (AMD EPYC).", "r²SCAN+rVV10 single points on a crystal at several volumes in VASP, 3 runs (1 to 2 atoms): 81 to 111 s each on 16 vCPUs (AMD EPYC).", "a search with the learned potential PET-MAD, 4 runs (72 atoms): 37 to 52 s each on 16 vCPUs (AMD EPYC).", "rev-vdW-DF2 relaxation of a slab in VASP, with the learned potential PET-MAD choosing the steps, 5 runs (72 atoms): 904 to 1,335 s each on 16 vCPUs (AMD EPYC).", "rev-vdW-DF2 single point on a slab in VASP, with Bader's charges by critic2, 4 runs (72 atoms): 408 to 746 s each on 16 vCPUs (AMD EPYC, Intel Xeon).", "RPBE, BEEF-vdW and r²SCAN+rVV10 single points on a slab in VASP, 4 runs (72 atoms): 3,312 to 4,791 s each on 16 vCPUs (AMD EPYC).", "rev-vdW-DF2 test for spin in VASP, 4 runs (72 atoms): 3,652 to 9,857 s each on 16 vCPUs (AMD EPYC, Intel Xeon)."]}